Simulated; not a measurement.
{"formula": "Fe2Co", "space_group": "Cmmm", "property": "magnetocrystalline anisotropy and orbital moments", "method": {"name": "r²SCAN with spin–orbit coupling, in the projected form, by second variation, summed by tetrahedra", "program": "dft", "known_error": "On 20 ferromagnetic metals in our tests, given their measured structures and orders, it had the measured easy direction for 16 and the anisotropy constant within a factor of two for 10, but another order can reverse its sign. r²SCAN has no unique form for spins that can tilt. On 60 random magnets with small cells, in the DFT code but with smearing, older PAW data and coarser k-meshes, the spin–orbit part in its multicollinear form, which we trust less, differed from the projected form's by a median of 21%, and had the other sign for 6. In the projected form, second variation came within 10% of self-consistent runs for 56 of the 58 of those that had both."}, "notes": ["The anisotropy field is 2K/M, the magnetic hardness is √(K/μ₀M²), and the bound on the energy product is for a coercivity as large as that field.", "The anisotropy is for 0 K, and includes the dipolar energy. We haven't tested the orbital moments against measurements.", "An element's sites are numbered as they come in the structure.", "The remaining notes are on the crystal's structure and ground state.", "r²SCAN puts the magnetic metals Cr, Fe and Co too low in energy beside many of their compounds, so one that has been made can seem unstable, most of all where that element is among its competing phases.", "r²SCAN can give a metal moments that are too large, or that the real one lacks, and can choose the wrong order."], "caution": "The crystal's structure or ground state is in some doubt; see the notes after the results.", "values": {"anisotropy_constant_MJ_per_m3": 0.36, "anisotropy_energy_meV_per_magnetic_atom": 0.026, "easy_axis": "b", "hard_axis": "a", "direction_is_clear_of_the_k_point_error": true, "anisotropy_field_T": 0.37, "magnetic_hardness_parameter": 0.27, "bound_on_the_energy_product_kJ_per_m3": 615, "spin_magnetisation_T": 2.46, "orbital_moments_μB": {"spins along b": {"Fe1": 0.054, "Fe2": 0.053, "Fe3": 0.051, "Co": 0.074}, "spins along c": {"Fe1": 0.05, "Fe2": 0.052, "Fe3": 0.05, "Co": 0.074}}}, "measured": ["Measured on Fe2Co (phase not stated): saturation magnetisation 2.43 T (298 K, saturation induction, approximate composition)."], "structure": {"cell": {"a": 4.015, "b": 8.528, "c": 4.013}, "sites": [["Fe", "2a", 0, 0, 0], ["Fe", "2c", 0.5, 0, 0.5], ["Fe", "4i", 0, 0.3308, 0], ["Co", "4j", 0, 0.167, 0.5]], "relaxed_in": "r²SCAN", "starting_structure": "a calculated one from the Alexandria database"}, "ground_state": {"method": "r²SCAN", "program": "dft", "energy_above_hull_meV_per_atom": 39, "magnetic_order": "ferromagnetic"}, "notes_on_the_results": {"notes": ["Spin–orbit coupling is added to the collinear state by second variation. In r²SCAN the spin moments within atomic spheres are Fe1 2.92, Fe2 2.86, Fe3 2.78, Co 2.00 μB. The magnetic atoms are taken to be those of Fe1, Fe2, Fe3 and Co.", "The easiest direction is b. Spins along c cost 0.0259 meV per magnetic atom more, and along a, the hardest, 0.0341. The barrier between the first two is K = 0.362 MJ/m³, to within about 0.026 from the k-points and how they are summed.", "In meV per magnetic atom, the energy along c less that along b is made of +0.0227 from spin–orbit coupling in second variation with smearing, +0.0020 from removing the smearing and +0.0013 from the dipolar fields between the atoms (without a sample's shape). Half the change in each element's spin–orbit energy is Fe +0.0132, Co +0.0098. That splits what two elements cause together equally between them, and would add up to the first part if second order were exact.", "Orbital moments are means over a site's atoms, projected on orthogonalised (Löwdin) atomic orbitals, in second variation, and positive where parallel to the atom's spin.", "The dipolar part is summed over the spin density of the run without spin–orbit coupling. It leaves out each atom's field on itself, taking an atom to be all the points that lie nearest to it. With touching spheres as the atoms, it would be +0.0012 meV per magnetic atom, in place of +0.0013.", "In its projected form, r²SCAN sees the spin density only along the direction that is being tested, so a tilt of the spins away from that direction has no exchange field.", "The finest k-mesh has 5,400 points. The directions' energies are summed on it by tetrahedra, which have no smearing but converge more slowly with the k-mesh. The density, the spin and orbital moments and the elements' shares have a Gaussian smearing of 0.1 eV. The PAW data and the cutoff, of 561 eV, are the defaults of the DFT code.", "The remaining notes are on the crystal's structure and ground state.", "Another structure of this formula, one from Alexandria in space group Cmmm too but with its atoms arranged differently, lies 37 meV per atom below the crystal."]}, "run_times": {"this_property": ["r²SCAN single point (6 atoms, 675 k-points, spin-polarised): 19 s on 4 vCPUs (Intel Xeon).", "NumPy and SciPy, dipolar sum over the spin density: 2 s on 4 vCPUs (Intel Xeon).", "r²SCAN single point with force-theorem magnetic anisotropy, continued from the converged state (6 atoms, 675 k-points, 5,400-point k-mesh for the non-self-consistent bands, spin-polarised): 3.2 min on 4 vCPUs (Intel Xeon).", "Together these used 14 vCPU-minutes."]}}